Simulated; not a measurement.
{"defect": "N in place of O", "place": "4.7 Å into the amorphous Al₂O₃ from interface 1, the Ga face, (0001), of GaN under Al₂O₃", "stack": "Al₂O₃ on GaN(0001)", "series": ["N on the O site of amorphous Al₂O₃ in a stack of Al₂O₃ on GaN(0001), by its depth at interface 1, the Ga face, (0001), of GaN under Al₂O₃"], "model": "The clean cell has 285 atoms and is 11.5 × 11.5 Å in the plane. It repeats 13 Å of GaN and 11 Å of amorphous Al₂O₃, with no vacuum. The cell is a periodic stack of 13 Å of GaN(0001), at its own r²SCAN lattice in the plane, and 11 Å of amorphous Al₂O₃, of about 3.2 g/cm³. The channel's two faces have 14 Ga–O, 12 N–Al, 3 N–H and 1 Ga–H bonds. The film has just enough oxygen to close every shell. The learned potentials NEP89 and PET-MAD melted the film and cooled it over about 110 ps, with restraints that kept the faces' chosen bonds, the layers and a small dipole, and hindered its crystallising. It was chosen from several such quenches for a clean gap and a weak field in the channel, in r²SCAN. r²SCAN made and undid 24 defects in it, to let it settle, and relaxed its atoms and its period. A real interface has many local structures, and this is only one model. The disorder of so small a cell leaves a built-in field of about 0.9 V/nm in the film, in HSE06, which shifts its levels with depth. The Al₂O₃ has partly ordered, following the crystal, with its O in five planes, so it is no true glass, though its band edges are taken as the glass's.", "method": "Plane-wave PAW DFT in our DFT code, with waves that fade out about a cutoff of 510 eV and end at 561, the one k-point (¼, ¼, ¼) and 0.01 eV of Gaussian smearing. The meta-GGA r²SCAN and the screened hybrid HSE06 each relaxed all the atoms, at a fixed lattice. The learned potential PET-MAD, which knows no charge, relaxed 50 starts near this site and proposed 9 forms. Rough neutral single points, and then the relaxed states' orbitals, suggested which charges could be stable with the Fermi level between about -1.0 and 4.5 eV on HSE06's scale below. No charge past ±4 was tried, nor past ±2 in a cell that differs from the clean one only by an O atom or an added H. This case is an exception, as its search went on to +5. r²SCAN relaxed the likeliest forms, and some that were built by rule, with the charge +5, +3, +2, +1, 0 or −1. In each charge that it held, it also relaxed any new form among the lowest two that another learned potential found from those forms and 32 or more distortions. That search had two rounds, whose starts and forms are counted together, repeats included. The second had more and other distortions, and handed up to twice as many forms to r²SCAN. There were also starts with the guest bonded to nearby O atoms, as nitrite, sulfite or selenite, and with any H of its own as a proton beside it. HSE06 relaxed the lowest of them and further starts, with the charge +5, +4, +3, +2, +1, 0 or −1. Each charge's lowest state was then solved again, in every functional, with a free spin and a search for lower electronic states. A charge counts only if it stays at the defect. Its periodic images are removed by this study's own solution of Komsa and Pasquarello's model, with a Gaussian charge and a fitted dipole between layers of calculated permittivity, lined up at the far atoms. As a check, HSE06 relaxed each state again in a cell of twice the area, without that search. A layer's band edges are calculated apart, in the same functional on a k-mesh, and lined up by the potential at its inner atoms. They are the bulk material's, and lack a thin layer's confinement, though a monolayer's are those of the lone sheet. A crystal's have r²SCAN's shift from spin–orbit coupling, which nothing else has, and a glass's lie in the tails of its bands. No energy has vibrations or temperature.", "known_errors": "Against 10 measured levels of dangling bonds at Si and SiC under SiO₂, HSE06 was 0.58 eV off on average (28% of the gap). That failed our check, as it did no better between like cases than predicting no change. On Si its +1/0 levels were on average 0.31 eV too low (28%), and its 0/−1 levels 0.13 eV too high (12%). On SiC those of a C adatom over a second-layer C, which may not be the measured centre, were 2.01 eV too high (62%). On the hollow site, which was tried afterwards, its +1/0 level was 0.43 eV too low (13%), and its 0/−1 level 0.92 eV too high (28%). Against 46 measured levels of main-group defects in bulk crystals, placed in the middle of such stacks' channels, HSE06 gave a value for 43, and was 0.13 eV off on average (7% of the gap). That missed our marks, but beat predicting no change between like cases. Against 24 measured levels of transition metals placed likewise, HSE06 was 0.18 eV off on average (13% of the gap). That passed our check. Against 9 measured levels in insulators, which are less surely assigned, HSE06 gave a value for 7, and was 0.54 eV off on average (8% of the insulator's calculated gap), mostly too low. That missed our marks, but beat predicting no change between like cases. Against 36 measured valence offsets at insulators, HSE06 was 0.73 eV off on average (36% of their size), mostly too low. That missed our marks, but beat predicting no change between like cases. HSE06's isotropic hyperfine couplings were a median of 22% from 9 measured ones. That missed our marks, but beat predicting no change between like cases. This stack's HSE06 barrier for holes from GaN into amorphous Al₂O₃, at its (0001) face, is 0.65 eV (60%) under the median of 5 laboratories' measurements, which span 1.4 eV. This stack's HSE06 barrier for holes from GaN into amorphous Al₂O₃, at its (000-1) face, is 0.56 eV (28%) under one laboratory's measurement. This stack's HSE06 barrier for electrons from GaN into amorphous Al₂O₃, at its (0001) face, is 0.40 eV (18%) under one laboratory's measurement. A 4×4 k-mesh moved r²SCAN's formation energies of seven defects by up to 0.03 eV (about 1%) in a stack on Si that is 12 Å wide, and a Si vacancy's by 0.18 eV (about 5%) in one of 11 Å. The search for forms had one round unless the method says two, and it can miss a lower one, above all in a glass. After one round, a harder search put some charge over 0.1 eV lower in r²SCAN in 18 of 70 random defects, by 0.55 eV on average (19% of those formation energies) and up to 1.3. After two, a third round did so in 8 of 50 others, by 0.47 eV on average (23% of those formation energies) and up to 1.0. A state with fewer than two unpaired electrons had our DFT code's light search for lower electronic states, and its standard one lowered none of 180 such states. In 139 defects, VASP's r²SCAN levels on the same structures differed by 0.02 eV on average (0.8% of the first layer's HSE06 gap).", "notes": ["In HSE06 these atoms have left their sites in the clean stack, by up to 1.8 Å: in charge +5 and +3, N286. The energies and levels of such a charge include that rearrangement.", "In charge −1 the atoms ended in different forms in HSE06 and r²SCAN, so part of their difference is one of structure.", "The defect may have further levels in its own layer's wider gap, since a charge whose orbital lies in the bands of GaN can't be kept on it here.", "A level within about 1 eV of an edge of amorphous Al₂O₃ may be that of a carrier which the glass traps by itself, beside the defect.", "At a level outside the gap of GaN, one of the two charges would in time give its carrier to those bands. It stays at the defect here, since this thin cell's gap is wider or its own atoms hold it.", "In the cell of twice the area, the stack rearranged far from the defect in charge +5 and +3, so that gives no check."], "conventions": "Edges, levels and orbitals count from each functional's own valence edge of GaN, where that layer comes nearest to the defect. A formation energy has the Fermi level there, and exchanges atoms with N₂ molecules and O₂ molecules. Atoms keep their numbers in the clean stack. The near atoms' places count from the defect's centre, with z across the layers. Each is at its periodic image nearest that, so a bond may cross the cell's edge. An IAO charge is an atom's charge in our DFT code's intrinsic atomic orbitals. A distortion includes any shift of whole layers against each other, which so small a cell can exaggerate.", "the_site_in_the_clean_stack_in_HSE06": {"atoms": [{"atom": "O207", "bonds_angstrom": ["Al 1.766", "Al 1.767", "Al 1.836"], "bond_angles_degrees": [112.9, 119.2, 125.4], "iao_charge": -0.9}]}, "band_edges_eV": {"HSE06": {"GaN": {"valence": 0.0, "conduction": 3.21}, "amorphous Al₂O₃": {"valence": -0.92, "conduction": 4.52}}, "HISS": {"GaN": {"valence": 0.0, "conduction": 4.06}, "amorphous Al₂O₃": {"valence": -1.16, "conduction": 5.35}}, "TASK": {"GaN": {"valence": 0.0, "conduction": 3.11}, "amorphous Al₂O₃": {"valence": -0.77, "conduction": 5.35}}, "r²SCAN": {"GaN": {"valence": 0.0, "conduction": 2.36}, "amorphous Al₂O₃": {"valence": -0.63, "conduction": 3.74}}, "G₀W₀ from HSE06, in the bulk crystal, on HSE06's scale, with no like correction to the defect's levels": {"known_error": "G₀W₀'s edges aren't shown to be better than the hybrids'. It has no vertex terms or vibrations, its gap of Si is 1.41 eV, or 26% over the 1.12 measured at room temperature, and a start from r²SCAN made seven crystals' gaps 6 to 15% narrower.", "GaN": {"valence": -0.8, "conduction": 3.11}}}, "lowest held charges as the Fermi level rises through the gap of GaN": {"HSE06": ["+1", "0", "−1"], "HISS": ["+3", "0", "−1"], "TASK": ["0", "−1"], "r²SCAN": ["0", "−1"]}, "charge_transition_levels": [{"charges": "+5/+3", "against GaN": {"under the valence edge": ["HSE06", "HISS", "TASK"]}, "in_HSE06": {"both_charges_can_be_the_lowest": true, "note": "The two charges differ in their bonds, so the distortion and any relaxation energy include that rebonding, which may have a barrier.", "from the edges of GaN, eV": {"under_conduction": 3.76}, "from the edges of amorphous Al₂O₃, eV": {"over_valence": 0.37, "under_conduction": 5.06}}}, {"charges": "+3/+1", "eV": {"HSE06": -0.04, "HISS": 0.39, "TASK": -1.0, "r²SCAN": -0.74}, "against GaN": {"under the valence edge": ["HSE06", "TASK", "r²SCAN"], "in the gap": ["HISS"]}, "in_HSE06": {"both_charges_can_be_the_lowest": true, "note": "The two charges differ in their bonds, so the distortion and any relaxation energy include that rebonding, which may have a barrier.", "from the edges of GaN, eV": {"over_valence": -0.04, "under_conduction": 3.25}, "from the edges of amorphous Al₂O₃, eV": {"over_valence": 0.88, "under_conduction": 4.55}}}, {"charges": "+1/0", "eV": {"HSE06": 0.18, "HISS": 0.28, "TASK": -0.41, "r²SCAN": -0.53}, "against GaN": {"in the gap": ["HSE06", "HISS"], "under the valence edge": ["TASK", "r²SCAN"]}, "in_HSE06": {"both_charges_can_be_the_lowest": true, "note": "The two charges differ in their bonds, so the distortion and any relaxation energy include that rebonding, which may have a barrier.", "from the edges of GaN, eV": {"over_valence": 0.18, "under_conduction": 3.03}, "from the edges of amorphous Al₂O₃, eV": {"over_valence": 1.1, "under_conduction": 4.34}, "eV in a cell of twice the area": 0.2}}, {"charges": "0/−1", "eV": {"HSE06": 1.04, "HISS": 1.56, "TASK": 0.47, "r²SCAN": 0.56}, "against GaN": {"in the gap": ["HSE06", "HISS", "TASK", "r²SCAN"]}, "in_HSE06": {"both_charges_can_be_the_lowest": true, "mass_weighted_distortion_angstrom_root_u": 9.1, "note": "The two charges differ in their bonds, so the distortion and any relaxation energy include that rebonding, which may have a barrier.", "from the edges of GaN, eV": {"over_valence": 1.04, "under_conduction": 2.17}, "from the edges of amorphous Al₂O₃, eV": {"over_valence": 1.96, "under_conduction": 3.48}, "at the fixed atoms of charge 0": {"vertical_level_eV": 2.67, "relaxation_energy_eV": 1.63}, "eV in a cell of twice the area": 1.0}}], "U = E(q+1) + E(q−1) − 2E(q), in eV, by q": {"+1": {"r²SCAN": -0.1}, "0": {"HSE06": 0.86, "HISS": 1.28, "TASK": 0.88, "r²SCAN": 1.09}}, "charge_states": [{"charge": "+5", "in_HSE06": {"net_spin_moment_mu_B": 0, "atoms": [{"atom": "N286", "bonds_angstrom": {"O278": 1.369, "O177": 1.394, "O175": 1.406, "Al174": 1.995}, "bond_angles_degrees": [101.8, 103.2, 103.8, 108.4, 112.0, 127.4], "iao_charge": 0.33}, {"atom": "O175", "bonds_angstrom": {"N286": 1.406, "Al255": 1.948, "Al218": 2.11}, "bond_angles_degrees": [79.8, 95.2, 140.2], "iao_charge": -0.5, "iao_charge_in_the_clean_stack": -0.88}, {"atom": "Al241", "bonds_angstrom": {"O184": 1.684, "O235": 1.712, "O215": 1.792, "O270": 1.865}, "bond_angles_degrees": [89.2, 98.4, 100.8, 114.9, 120.3, 121.3], "iao_charge": 1.34, "iao_charge_in_the_clean_stack": 1.35}, {"atom": "O177", "bonds_angstrom": {"N286": 1.394, "Al214": 1.914, "Al255": 1.981}, "bond_angles_degrees": [94.2, 114.5, 150.3], "iao_charge": -0.48, "iao_charge_in_the_clean_stack": -0.92}, {"atom": "Al200", "bonds_angstrom": {"O162": 1.748, "O161": 1.79, "O157": 1.832, "O232": 1.86}, "bond_angles_degrees": [83.6, 93.0, 104.3, 106.1, 126.8, 144.2], "iao_charge": 1.35, "iao_charge_in_the_clean_stack": 1.29}, {"atom": "O278", "bonds_angstrom": {"N286": 1.369, "Al218": 1.838}, "bond_angles_degrees": [91.5], "iao_charge": -0.51, "iao_charge_in_the_clean_stack": -0.91}, {"atom": "Al211", "bonds_angstrom": {"O165": 1.732, "O161": 1.785, "O164": 1.795, "O267": 1.906}, "bond_angles_degrees": [86.6, 92.9, 101.2, 110.6, 111.1, 150.0], "iao_charge": 1.3, "iao_charge_in_the_clean_stack": 1.3}, {"atom": "O232", "bonds_angstrom": {"Al204": 1.824, "Al255": 1.833, "Al200": 1.86}, "bond_angles_degrees": [94.6, 112.9, 151.1], "iao_charge": -0.87, "iao_charge_in_the_clean_stack": -0.87}], "new_bonds_angstrom": {"O155–Al228": 1.84, "Al174–N286": 2.0, "O175–N286": 1.41, "O177–N286": 1.39, "Al178–O217": 1.89, "O212–Al228": 2.09, "O215–Al218": 1.9, "Al218–O281": 1.77, "Al241–O270": 1.86, "O278–N286": 1.37}, "broken_bonds_angstrom": {"O175–Al241": 2.53, "O177–Al200": 2.54, "Al200–O278": 2.88, "Al211–O232": 2.29, "Al220–O282": 2.47, "Al228–O278": 3.58, "Al248–O281": 3.38}, "largest_move_of_a_host_atom_angstrom": {"within 5 Å": 1.27, "beyond": 0.44}, "included_correction_for_periodic_images_eV": 2.5, "near_atoms_angstrom": {"O281": [-0.68, 0.75, 1.04], "O278": [1.1, 0.38, -1.07], "Al218": [1.02, 1.05, 0.64], "N286": [1.55, -0.83, -0.61], "Al178": [-1.91, 0.39, -0.18], "Al174": [-0.01, -2.07, -0.45], "O217": [-1.62, -1.48, -0.1], "O175": [2.47, -0.47, 0.4], "O197": [-1.89, 1.25, -1.68], "O215": [1.23, 0.65, 2.49], "Al273": [-0.67, 0.06, 2.78], "O206": [-0.1, -2.1, -2.19], "O274": [1.4, 2.69, 0.88], "O177": [2.38, -1.46, -1.53], "O205": [-0.88, -1.72, 2.64], "O169": [0.66, -3.23, 0.6], "O170": [-3.46, 0.64, 0.56], "Al241": [2.41, -0.62, 2.93], "O235": [2.06, -2.27, 2.6], "Al214": [1.47, -2.2, -3.05], "O157": [1.5, -0.65, -3.86], "Al255": [4.05, -0.87, -0.65], "Al200": [2.95, 0.3, -3.27], "O232": [4.19, 0.46, -1.9], "O267": [-4.62, -0.63, -1.67], "O162": [2.67, 1.93, -3.86], "O184": [4.0, -0.09, 3.13], "O270": [2.19, -0.58, 4.78], "Al204": [5.38, 1.45, -0.93], "O161": [4.12, -0.89, -3.93], "O165": [-4.98, 0.75, -3.89], "O164": [-4.92, -2.15, -3.68], "Al211": [5.73, -0.64, -3.2]}}}, {"charge": "+3", "formation_energy_eV": {"HSE06": 5.21, "HISS": 4.33, "r²SCAN": 7.27}, "in_HSE06": {"net_spin_moment_mu_B": 0, "atoms": [{"atom": "N286", "bonds_angstrom": {"O278": 1.433, "O175": 1.434, "Al174": 1.865, "Al218": 1.873}, "bond_angles_degrees": [63.1, 102.8, 109.5, 112.1, 126.0, 126.1], "iao_charge": -0.21}, {"atom": "O175", "bonds_angstrom": {"N286": 1.434, "Al241": 1.858, "Al255": 1.884}, "bond_angles_degrees": [106.2, 114.9, 137.5], "iao_charge": -0.51, "iao_charge_in_the_clean_stack": -0.88}, {"atom": "Al218", "bonds_angstrom": {"O274": 1.701, "O281": 1.755, "O278": 1.77, "N286": 1.873, "O215": 1.93}, "iao_charge": 1.32, "iao_charge_in_the_clean_stack": 1.36}, {"atom": "Al200", "bonds_angstrom": {"O161": 1.819, "O162": 1.831, "O157": 1.856, "O232": 1.93, "O177": 1.957}, "iao_charge": 1.33, "iao_charge_in_the_clean_stack": 1.29}, {"atom": "O278", "bonds_angstrom": {"N286": 1.433, "Al218": 1.77}, "bond_angles_degrees": [70.7], "iao_charge": -0.53, "iao_charge_in_the_clean_stack": -0.91}, {"atom": "Al228", "bonds_angstrom": {"O171": 1.765, "O158": 1.838, "O155": 1.866, "O162": 1.905, "O212": 2.122}, "iao_charge": 1.33, "iao_charge_in_the_clean_stack": 1.34}, {"atom": "Al248", "bonds_angstrom": {"O263": 1.739, "O193": 1.746, "O254": 1.864, "O221": 1.921}, "bond_angles_degrees": [81.1, 86.4, 90.7, 106.2, 152.1, 165.0], "iao_charge": 1.36, "iao_charge_in_the_clean_stack": 1.31}, {"atom": "O281", "bonds_angstrom": {"Al218": 1.755, "Al178": 1.787, "Al273": 1.893}, "bond_angles_degrees": [101.4, 112.9, 122.6], "iao_charge": -0.89, "iao_charge_in_the_clean_stack": -0.9}], "new_bonds_angstrom": {"O155–Al228": 1.87, "Al174–N286": 1.86, "O175–N286": 1.43, "Al178–O217": 1.86, "O212–Al228": 2.12, "O215–Al218": 1.93, "Al218–O281": 1.76, "Al218–N286": 1.87, "O278–N286": 1.43}, "broken_bonds_angstrom": {"O175–Al218": 2.6, "Al200–O278": 2.77, "Al228–O278": 3.36, "Al248–O281": 2.95}, "largest_move_of_a_host_atom_angstrom": {"within 5 Å": 1.13, "beyond": 0.39}, "included_correction_for_periodic_images_eV": 0.97, "near_atoms_angstrom": {"N286": [1.32, -0.43, 0.03], "Al218": [0.78, 1.25, 0.66], "O278": [1.26, 0.64, -0.93], "O281": [-0.89, 1.05, 1.18], "Al174": [0.19, -1.84, -0.44], "Al178": [-1.95, 0.45, -0.12], "O217": [-1.52, -1.36, -0.11], "O175": [2.65, -0.54, 0.53], "O197": [-1.88, 1.26, -1.65], "O215": [1.21, 0.73, 2.47], "Al273": [-0.66, 0.12, 2.82], "O206": [-0.02, -2.11, -2.15], "O205": [-0.91, -1.65, 2.63], "O169": [0.67, -3.15, 0.59], "O274": [1.36, 2.83, 0.94], "Al241": [2.5, -0.57, 2.39], "O177": [2.65, -1.44, -1.89], "O170": [-3.5, 0.65, 0.61], "Al255": [3.96, -0.95, -0.76], "Al200": [2.85, 0.07, -3.12], "O157": [1.41, -0.75, -3.95], "O212": [0.26, 4.02, -1.64], "O158": [0.0, 2.65, -3.69], "Al248": [-1.55, 3.53, 2.62], "O171": [2.65, 3.49, -1.65], "Al228": [1.62, 3.22, -3.05], "O232": [4.38, 0.41, -1.99], "O193": [-3.1, 2.76, 2.46], "O162": [2.62, 1.77, -3.77], "O221": [0.31, 3.92, 2.96], "O263": [-1.45, 4.7, 1.34], "O254": [-1.47, 3.05, 4.42], "O161": [4.12, -0.87, -4.02], "O155": [2.01, 4.88, -3.81]}}}, {"charge": "+1", "formation_energy_eV": {"HSE06": 5.14, "HISS": 5.11, "r²SCAN": 5.79}, "in_HSE06": {"net_spin_moment_mu_B": 0, "atoms": [{"atom": "N286", "bonds_angstrom": {"O278": 1.526, "Al218": 1.799, "Al174": 1.842, "Al178": 1.974}, "bond_angles_degrees": [66.9, 100.1, 115.7, 117.0, 121.5, 132.4], "iao_charge": -0.69}, {"atom": "O212", "bonds_angstrom": {"Al213": 1.772, "Al231": 1.907, "Al228": 1.976}, "bond_angles_degrees": [94.6, 109.1, 114.1], "iao_charge": -0.88, "iao_charge_in_the_clean_stack": -0.87}, {"atom": "Al230", "bonds_angstrom": {"O197": 1.791, "O225": 1.802, "O151": 1.814, "O158": 1.837}, "bond_angles_degrees": [89.6, 95.5, 98.5, 102.7, 117.2, 139.5], "iao_charge": 1.34, "iao_charge_in_the_clean_stack": 1.31}, {"atom": "Al228", "bonds_angstrom": {"O171": 1.773, "O158": 1.867, "O155": 1.912, "O162": 1.915, "O212": 1.976}, "iao_charge": 1.31, "iao_charge_in_the_clean_stack": 1.34}, {"atom": "O278", "bonds_angstrom": {"N286": 1.526, "Al218": 1.847, "Al200": 2.035}, "bond_angles_degrees": [63.6, 127.4, 129.7], "iao_charge": -0.54, "iao_charge_in_the_clean_stack": -0.91}], "new_bonds_angstrom": {"O155–Al228": 1.91, "Al174–N286": 1.84, "Al178–O217": 2.0, "Al178–N286": 1.97, "O212–Al228": 1.98, "O215–Al218": 2.1, "Al218–N286": 1.8, "O278–N286": 1.53}, "broken_bonds_angstrom": {"O212–Al230": 2.51, "Al228–O278": 2.75}, "largest_move_of_a_host_atom_angstrom": {"within 5 Å": 0.61, "beyond": 0.3}, "localised_orbitals": [{"eV": -1.23, "spin": "both", "filling": 1.0, "share_on_the_near_atoms": 0.57, "largest_shares": {"N286": 0.23, "O278": 0.15, "O281": 0.05}}, {"eV": -0.93, "spin": "both", "filling": 1.0, "share_on_the_near_atoms": 0.76, "largest_shares": {"N286": 0.33, "O278": 0.2, "O197": 0.09}}], "included_correction_for_periodic_images_eV": 0.09, "near_atoms_angstrom": {"N286": [0.32, 0.2, -0.62], "Al178": [-1.55, 0.6, -0.13], "Al174": [0.27, -1.65, -0.58], "Al218": [1.58, 1.0, 0.38], "O217": [-1.49, -1.39, -0.08], "O278": [1.36, 0.95, -1.45], "O281": [-0.95, 1.51, 1.53], "O215": [1.26, 0.63, 2.43], "Al273": [-0.6, 0.23, 2.82], "O197": [-2.0, 1.3, -1.69], "O175": [2.86, -0.23, 0.68], "O169": [0.73, -2.96, 0.55], "O206": [-0.08, -2.24, -2.21], "O205": [-0.88, -1.56, 2.62], "O274": [1.56, 2.68, 0.83], "O177": [2.39, -1.53, -1.58], "O170": [-3.24, 0.64, 0.59], "Al200": [2.58, 0.19, -2.89], "Al230": [-1.58, 2.78, -2.6], "O212": [0.33, 4.09, -1.62], "Al231": [1.65, 4.14, -0.25], "O158": [-0.11, 2.71, -3.69], "Al228": [1.52, 3.24, -2.95], "O171": [2.69, 3.54, -1.65], "O162": [2.53, 1.82, -3.75], "O225": [-2.49, 3.97, -1.6], "O151": [-2.95, 2.45, -3.75], "Al213": [-0.15, 5.69, -2.22], "O155": [1.94, 4.91, -3.79]}}, "change of HSE06's formation energy in a cell of twice the area, eV": -0.02, "higher_forms_without_the_electronic_search": {"r²SCAN": [{"eV_higher": 0.27, "net_spin_moment_mu_B": 0, "new_bonds_angstrom": {"O155–Al213": 2.17, "Al174–N286": 1.88, "Al178–O217": 1.92, "Al178–N286": 1.94, "Al218–N286": 1.81, "O281–N286": 1.53}, "broken_bonds_angstrom": {"Al248–O281": 3.1}}, {"eV_higher": 0.34, "net_spin_moment_mu_B": 0, "new_bonds_angstrom": {"Al174–N286": 1.83, "Al178–N286": 1.85, "Al218–N286": 1.82}}]}}, {"charge": "0", "formation_energy_eV": {"HSE06": 5.31, "HISS": 5.39, "r²SCAN": 5.26}, "in_HSE06": {"net_spin_moment_mu_B": 1, "atoms": [{"atom": "N286", "bonds_angstrom": {"Al218": 1.842, "Al174": 1.853, "Al178": 1.88}, "bond_angles_degrees": [117.0, 117.2, 125.2], "iao_charge": -0.77}], "new_bonds_angstrom": {"Al174–N286": 1.85, "Al178–N286": 1.88, "Al218–N286": 1.84}, "largest_move_of_a_host_atom_angstrom": {"within 5 Å": 0.27, "beyond": 0.15}, "hirshfeld_spins": {"N286": 0.74}, "hyperfine_couplings_MHz": [{"atom": "N286", "isotope": "N-14", "isotropic": 21.4, "principal_values": [-17.9, -17.6, 99.8]}, {"atom": "Al178", "isotope": "Al-27", "isotropic": -36.8, "principal_values": [-37.9, -36.9, -35.5]}, {"atom": "Al218", "isotope": "Al-27", "isotropic": -33.6, "principal_values": [-35.0, -33.5, -32.3]}, {"atom": "Al174", "isotope": "Al-27", "isotropic": -30.6, "principal_values": [-33.0, -31.1, -27.8]}], "localised_orbitals": [{"eV": 2.08, "spin": "down", "filling": 0.0, "share_on_the_near_atoms": 0.97, "largest_shares": {"N286": 0.7}}], "included_correction_for_periodic_images_eV": 0.0, "near_atoms_angstrom": {"N286": [0.0, 0.0, 0.0], "Al218": [1.58, 0.95, -0.12], "Al174": [-0.17, -1.83, -0.23], "Al178": [-1.59, 1.0, 0.11], "O281": [-0.98, 1.64, 1.72], "O217": [-1.79, -1.95, 0.26], "O278": [1.74, 1.19, -1.82], "O197": [-1.86, 1.46, -1.56], "O206": [-0.13, -2.03, -2.0], "O175": [2.83, -0.17, 0.57], "O215": [1.2, 0.58, 2.6], "Al273": [-0.6, 0.22, 2.88], "O274": [1.46, 2.54, 0.68], "O169": [0.73, -3.06, 0.66], "O205": [-0.83, -1.59, 2.71], "O170": [-3.24, 0.67, 0.66], "O177": [2.56, -1.37, -1.74]}}, "change of HSE06's formation energy in a cell of twice the area, eV": 0.0, "higher_forms_without_the_electronic_search": {"r²SCAN": [{"eV_higher": 0.5, "net_spin_moment_mu_B": 1, "new_bonds_angstrom": {"Al174–N286": 1.86, "Al178–O217": 1.91, "Al178–N286": 1.86, "Al194–O281": 2.0, "Al218–N286": 1.81}, "broken_bonds_angstrom": {"Al178–O281": 3.03, "Al182–O239": 2.6}}, {"eV_higher": 0.79, "net_spin_moment_mu_B": 1, "new_bonds_angstrom": {"Al174–O177": 1.86, "Al174–N286": 1.83, "Al178–O217": 1.88, "Al178–N286": 1.92, "O212–Al228": 2.09, "O217–Al262": 2.11, "Al218–N286": 1.83}, "broken_bonds_angstrom": {"Al174–O217": 3.07, "O177–Al200": 2.65, "Al182–O239": 2.59}}]}}, {"charge": "−1", "formation_energy_eV": {"HSE06": 6.35, "HISS": 6.96, "r²SCAN": 5.83}, "in_HSE06": {"net_spin_moment_mu_B": 0, "atoms": [{"atom": "N286", "bonds_angstrom": {"Al218": 1.82, "Al178": 1.835, "Al174": 1.841, "Al273": 2.175}, "bond_angles_degrees": [91.2, 99.3, 110.3, 114.1, 115.7, 124.5], "iao_charge": -1.12}, {"atom": "Al178", "bonds_angstrom": {"O197": 1.748, "O170": 1.779, "N286": 1.835, "O217": 1.896}, "bond_angles_degrees": [83.8, 98.2, 101.3, 119.2, 119.2, 132.4], "iao_charge": 1.3, "iao_charge_in_the_clean_stack": 1.37}, {"atom": "O281", "bonds_angstrom": {"Al248": 1.724, "Al273": 1.779, "Al194": 1.89}, "bond_angles_degrees": [102.3, 104.3, 142.7], "iao_charge": -0.94, "iao_charge_in_the_clean_stack": -0.9}, {"atom": "Al182", "bonds_angstrom": {"O268": 1.73, "O227": 1.738, "O258": 1.779, "O277": 1.784}, "bond_angles_degrees": [86.2, 102.2, 102.5, 110.0, 123.4, 124.3], "iao_charge": 1.35, "iao_charge_in_the_clean_stack": 1.34}, {"atom": "O239", "bonds_angstrom": {"Al209": 1.729, "Al192": 1.882, "Al252": 1.916}, "bond_angles_degrees": [106.4, 123.6, 129.6], "iao_charge": -0.88, "iao_charge_in_the_clean_stack": -0.87}, {"atom": "Al220", "bonds_angstrom": {"O242": 1.784, "O254": 1.837, "N5": 1.934, "O269": 1.939}, "bond_angles_degrees": [92.2, 104.9, 105.6, 106.9, 117.0, 126.2], "iao_charge": 1.28, "iao_charge_in_the_clean_stack": 1.26}, {"atom": "O282", "bonds_angstrom": {"Al240": 1.756, "Al195": 1.822, "Al273": 1.882}, "bond_angles_degrees": [99.8, 113.9, 129.4], "iao_charge": -0.89, "iao_charge_in_the_clean_stack": -0.88}], "new_bonds_angstrom": {"Al174–N286": 1.84, "Al178–O217": 1.9, "Al178–N286": 1.84, "Al194–O281": 1.89, "O215–Al222": 2.19, "Al218–N286": 1.82, "Al273–N286": 2.18}, "broken_bonds_angstrom": {"Al178–O281": 3.2, "Al182–O239": 2.6, "Al220–O282": 2.46}, "largest_move_of_a_host_atom_angstrom": {"within 5 Å": 0.81, "beyond": 0.28}, "included_correction_for_periodic_images_eV": 0.09, "near_atoms_angstrom": {"N286": [-0.1, 0.04, 0.49], "Al174": [-0.08, -1.67, -0.21], "Al218": [1.39, 0.95, -0.02], "Al178": [-1.78, 0.33, -0.19], "O217": [-1.88, -1.56, -0.2], "O278": [1.59, 1.17, -1.74], "Al273": [-0.55, 0.18, 2.61], "O175": [2.74, -0.16, 0.59], "O206": [-0.11, -2.02, -1.98], "O197": [-1.95, 1.2, -1.7], "O274": [1.45, 2.58, 0.72], "O281": [-0.54, 1.93, 2.29], "O169": [0.64, -3.04, 0.62], "O215": [1.3, 0.48, 2.89], "O205": [-0.9, -1.69, 2.64], "O177": [2.5, -1.37, -1.71], "O170": [-3.35, 0.67, 0.58], "Al194": [1.26, 2.39, 2.61], "O282": [-2.4, 0.2, 2.99], "Al209": [-2.7, -3.12, -0.22], "Al195": [-2.73, -1.59, 2.98], "Al240": [-3.67, 1.17, 2.26], "Al248": [-1.41, 3.39, 2.6], "O242": [-0.6, 0.39, 4.66], "O239": [-2.35, -4.56, 0.67], "Al220": [-1.96, 1.48, 5.05], "O254": [-1.46, 3.17, 4.53], "Al252": [-2.31, 5.24, -0.14], "Al192": [-2.17, -4.8, 2.53], "O269": [-3.85, 1.04, 4.92], "O227": [-4.13, 4.81, 0.0], "O268": [-5.54, -4.42, 0.96], "O277": [-3.94, 5.47, 2.66], "O258": [5.49, 4.36, 1.96], "N5": [-2.03, 1.52, 6.98], "Al182": [-5.0, 5.65, 1.24]}}, "change of HSE06's formation energy in a cell of twice the area, eV": -0.05, "higher_forms_without_the_electronic_search": {"r²SCAN": [{"eV_higher": 1.02, "net_spin_moment_mu_B": 0, "new_bonds_angstrom": {"Al174–O177": 1.93, "Al174–N286": 1.79, "Al178–O217": 1.88, "Al178–N286": 1.88, "O212–Al228": 2.07, "O217–Al262": 2.08, "Al218–N286": 1.81, "Al273–N286": 2.28}, "broken_bonds_angstrom": {"Al174–O217": 2.91, "O177–Al200": 2.56, "Al182–O239": 2.59}}]}}], "to_add_to_HSE06's_formation_energies_eV": {"with N from GaN that is in equilibrium with the element Ga": 1.12, "with O from amorphous Al₂O₃ that is in equilibrium with the element Al": -5.0}, "charges_tried_and_not_held": {"HSE06": {"+4": "the charge or a change of bonds went elsewhere in the stack", "+2": "a hole lay in the stack's own filled states, wholly or in part"}, "r²SCAN": {"+5": "a hole lay in the stack's own filled states, wholly or in part"}}, "agreement_of_the_functionals": {"formation_energies_of_one_sign": "5 of 5"}, "run_times": ["r²SCAN relaxation in our DFT code, 17 runs (285 atoms): 79 to 671 s each on 16 vCPUs (AMD EPYC, AMD EPYC 9755, Intel Xeon, Intel Xeon 6975P-C).", "search of the defect's forms with the learned potential PET-MAD, 2 runs (285 atoms): 238 to 370 s each on 16 vCPUs (AMD EPYC, Intel Xeon).", "r²SCAN single point with a search for lower states in our DFT code, 4 runs (285 atoms): 141 to 401 s each on 16 vCPUs (AMD EPYC, Intel Xeon).", "r²SCAN rough single points on the proposed forms in our DFT code, 3 runs (285 atoms): 122 to 366 s each on 16 vCPUs (AMD EPYC, Intel Xeon).", "relaxations with a learned potential, and not DFT, 6 runs (285 atoms): 9 to 18 s each on one shared H100.", "HSE06 relaxation in our DFT code, 4 runs (285 atoms): 311 to 960 s each on 16 vCPUs (AMD EPYC, Intel Xeon).", "HSE06 single point with a search for lower states in our DFT code (285 atoms): 611 s on 32 vCPUs (AMD EPYC).", "HSE06 relaxation in our DFT code, 2 runs (285 atoms): 1,036 to 1,090 s each on 32 vCPUs (AMD EPYC 9755, Intel Xeon).", "HSE06 single point with a search for lower states in our DFT code, 6 runs (285 atoms): 38 to 45 s each on one H100.", "r²SCAN relaxation in our DFT code, 9 runs (285 atoms): 15 to 30 s each on one H100.", "r²SCAN single point with a search for lower states in our DFT code, 2 runs (285 atoms): 13 to 15 s each on one H100.", "HSE06 relaxation in our DFT code, 9 runs (285 to 570 atoms): 18 to 91 s each on one H100.", "HISS single point with a search for lower states in our DFT code, 5 runs (285 atoms): 53 to 68 s each on one H100.", "HISS single point with a search for lower states in our DFT code (285 atoms): 607 s on 32 vCPUs (AMD EPYC).", "TASK single point with a search for lower states in our DFT code, 5 runs (285 atoms): 13 to 22 s each on one H100.", "TASK single point with a search for lower states in our DFT code (285 atoms): 132 s on 16 vCPUs (AMD EPYC).", "HSE06 relaxation in our DFT code (570 atoms): 684 s on 60 vCPUs (Intel Xeon)."]}